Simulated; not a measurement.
{"formula": "Sc6RhIn3", "space_group": "P2_1/m", "property": "orbital make-up of the electronic states", "method": {"name": "r²SCAN, with Löwdin's projections of the states", "program": "our DFT code", "known_error": "In our tests on 61 crystals, our DFT code and VASP agreed within 0.05 eV on a centre and 1 point on a share nine times in ten, but another choice of orbitals often changes a share by 10 to 60% of itself, and typically moves a centre by 0.1 eV, or by 0.3 for an early metal's d and 0.7 for a metal's p."}, "notes": ["Our DFT code projects the states on free atoms' orbitals, made orthogonal by Löwdin's method, and our own script averages over energy, so counts and shares are approximate.", "A shell's centre is the mean energy of the middle 80% of its filled states, over all its element's atoms, and its marks are the means around their 10% and 90% points. Its count includes its share of the bonds, so a formally empty shell has one too.", "Energies are from the Fermi level, and states are counted down to −12 eV, or −17 for Sc 3d, In 5s and In 5p. A shell may have gaps between its marks, so its centre is a mean and needn't be a level. Weight in a distant band can pull a mark far out, and the centre too.", "Densities of states are of both spins, and are converged to about 5%, except beside narrow peaks and in dips. Those at the Fermi level are averaged over about 0.1 eV, so beside a steep edge they take in its tail.", "The rest of the states lies in shells that aren't named, such as most elements' outer s, or in no orbital, as between the atoms. Most metals' empty p shells aren't projected on, so their neighbours' counts and shares take in part of that weight.", "The d shell of Sc is wide enough to take in part of the neighbours' states, so its weight in the filled states and at the Fermi level can be too high.", "These states are calculated without spin–orbit coupling, which would split In 5p.", "The remaining notes are on the crystal's structure and ground state.", "r²SCAN can give a metal moments that are too large, or that the real one lacks, and can choose the wrong order."], "caution": "The crystal's structure or ground state is in some doubt; see the notes after the results.", "values": {"filled_shells": {"Sc 3d": {"electrons_per_atom": 1.8, "centre_eV": -1.61, "lower_mark_eV": -4.1, "upper_mark_eV": -0.3}, "Rh 4d": {"electrons_per_atom": 8.4, "centre_eV": -2.97, "lower_mark_eV": -3.6, "upper_mark_eV": -2.1}, "In 5s": {"electrons_per_atom": 1.2, "centre_eV": -6.0, "lower_mark_eV": -7.8, "upper_mark_eV": -3.0}, "In 5p": {"electrons_per_atom": 2.6, "centre_eV": -2.36, "lower_mark_eV": -5.4, "upper_mark_eV": -0.8}}, "states_at_the_fermi_level_per_eV_per_atom": 0.6, "mean_states_per_eV_per_atom_in_ranges_from_the_fermi_level": {"−1.5 to 0 eV": 0.64, "−0.3 to 0 eV": 0.54, "0 to 0.3 eV": 0.78, "0 to 1.5 eV": 1.12}, "shares_at_the_fermi_level_percent": {"Sc 3d": 72, "In 5p": 12, "Rh 4d": 7, "In 5s": 2, "the rest": 7}, "states_at_the_fermi_level_per_eV_per_atom_of_its_element": {"Sc 3d": 0.72, "Rh 4d": 0.4, "In 5s": 0.033, "In 5p": 0.24}}, "structure": {"cell": {"a": 8.654, "b": 4.928, "c": 10.563, "beta": 106.46}, "sites": [["Sc", "2e", 0.0503, 0.25, 0.4176], ["Sc", "2e", 0.2803, 0.25, 0.0045], ["Sc", "2e", 0.3683, 0.25, 0.3311], ["Sc", "2e", 0.4115, 0.25, 0.6401], ["Sc", "2e", 0.6482, 0.25, 0.1791], ["Sc", "2e", 0.8095, 0.25, 0.8253], ["Rh", "2e", 0.5421, 0.25, 0.9053], ["In", "2e", 0.1089, 0.25, 0.7167], ["In", "2e", 0.719, 0.25, 0.5193], ["In", "2e", 0.9822, 0.25, 0.1163]], "relaxed_in": "r²SCAN", "starting_structure": "a calculated one from the Alexandria database"}, "ground_state": {"method": "r²SCAN", "program": "our DFT code", "energy_above_hull_meV_per_atom": 72, "magnetic_order": "antiferromagnetic", "kind_of_order_is_decided_in_this_method": false}, "notes_on_the_results": {"notes": ["Within 1.5 eV of the Fermi level the density of states, per eV and atom and averaged over about 0.1 eV, is highest (1.35) at the upper end of that range. Within 1.5 eV of the Fermi level it is lowest (0.54) at −0.15 eV.", "The remaining notes are on the crystal's structure and ground state.", "The magnetic order is undecided, since the lowest states are too close to rank with confidence."]}, "run_times": {"this_property": ["Our DFT code, r²SCAN single point with density of states (40 atoms, 84 k-points, 416-point k-mesh for the density of states, spin-polarised): 15 min on 16 vCPUs (Intel Xeon)."]}}